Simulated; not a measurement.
{"formula": "CaRu2Al10", "space_group": "Cmcm", "property": "surface energy and work function", "of": {"face": "(1 1 1)", "terminations": ["Ca0.5Al (out of CaAl), with Al at 0.21 Å beneath it as cut", "0.5 Ca (out of CaAl), with 2 Al at 0.55 Å, Al at 0.72 Å, Al at 0.80 Å, 2 Al at 1.14 Å, Al at 1.72 Å, Al at 1.87 Å, 2 Ru at 2.04 Å, Al at 2.20 Å, Al at 2.35 Å, 2 Al at 2.94 Å, Al at 3.27 Å, Al at 3.36 Å, 2 Al at 3.52 Å, CaAl at 4.11 Å and Al at 4.34 Å beneath it as cut"]}, "method": {"name": "r²SCAN on a slab", "program": "dft", "known_error": "In our r²SCAN tests, work functions were 0.2 eV too low on average and up to 0.7 (37 faces of 16 crystals), and five elements' mean surface energies within 21% of measurement; compounds' are untested."}, "notes": ["The surface stress is rough: in our test on one face of a metal, it went from 0.8 to 1.9 N/m with the mesh and the thickness.", "The cut shares one plane's atoms unevenly between the two sides, and a face that ends in a whole plane can have very different values.", "The cut breaks 21.9 Al–Al (2.60 to 3.02 Å), 16.8 Ca–Al (3.16 to 3.65 Å), 12.9 Ru–Al (2.56 to 2.74 Å) and 3.9 Ca–Ru (3.46 Å) bonds per nm², for the two new faces together.", "The slab's two sides differ, so its energy and stress are their means, and any pair of numbers is in the order of the terminations.", "The slab is bare and stoichiometric. A learned potential (PET-OMat) chose its cut and starting positions, from which r²SCAN relaxed it, with its middle held. A reconstruction may have been missed, and no other thickness was tried."], "values": {"mean_surface_energy_J_per_m2": 1.64, "work_function_eV": [3.92, 3.81], "mean_tensile_surface_stress_averaged_over_directions_N_per_m": 1.2, "outer_atoms_move_out_from_slab_middle_A": [{"Ca": -0.02, "Al": 0.08}, {"Ca": -0.04}]}, "structure": {"cell": {"a": 9.063, "b": 10.247, "c": 9.089}, "sites": [["Ca", "4c", 0, 0.1244, 0.25], ["Ru", "8d", 0.25, 0.25, 0], ["Al", "8e", 0.2267, 0, 0], ["Al", "8f", 0, 0.1578, 0.5997], ["Al", "8f", 0, 0.3763, 0.0463], ["Al", "8g", 0.151, 0.6291, 0.25], ["Al", "8g", 0.2255, 0.3634, 0.25]], "relaxed_in": "r²SCAN", "starting_structure": "a calculated one from the Alexandria database", "slab": {"atoms": 104, "thickness_A": 10.9, "surface_cell": {"a": 11.38, "b": 13.68, "gamma": 94.2}}}, "ground_state": {"method": "r²SCAN", "program": "dft", "energy_above_hull_meV_per_atom": 0, "magnetic_order": "none"}, "notes_on_the_results": {"notes": ["Another cut of this face gives 1.62 J/m², as the mean of its two sides.", "Another cut of this face gives 1.68 J/m²."]}, "run_times": {"this_property": ["The learned potential PET-OMat, first guess at the structure, which DFT may not use (26 atoms): 7 s on 4 vCPUs (Intel Xeon).", "The learned potential PET-OMat, screening and relaxations of candidate slabs, 4 runs (at most 112 atoms): from 83 s (1 face) to 8.2 min (13 faces) on 16 vCPUs, summing to 15 min.", "r²SCAN relaxation in a fixed cell, 6 runs (cell with vacuum): from 32 s (52 atoms, 36 k-points, 5 steps) to 4.8 min (104 atoms, 9 k-points, 6 steps) on 16 vCPUs, summing to 14 min.", "r²SCAN single point, 12 runs: from 14 s (26 atoms, 8×8×8 k-mesh) to 2.8 min (104 atoms, 20 k-points, cell with vacuum) on 16 vCPUs, summing to 16 min.", "Together these used 12 vCPU-hours.", "These runs were for 6 cuts of its faces together."]}}